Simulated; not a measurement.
{"material": "amorphous SiO₂/largely crystalline HfO₂ with an oxide layer of 75% Mg and 25% Ta", "family": "dipole layers between amorphous silica and largely crystalline hafnia", "design": {"dopant": "Mg", "codopant": "Ta", "share": 25}, "added_cations_1e14_per_cm2": {"Mg": 5.44, "Ta": 1.81}, "method": "Learned potentials made this structure. NEP89 quenched the two films, and PET-MAD relaxed them, and then, with every mass set to 25 u, melted the middle of the stack at 5000 K, held it at 3200 K for 4.5 ps, cooled it to 1400 K in 9 ps and then to 100 K, and relaxed it. r²SCAN at 500 eV (PAW, Γ point, dipole correction) then relaxed it for up to 12 steps, towards 0.12 eV/Å. Atoms tagged 0 stayed where the potentials put them, and those tagged 2 moved as one body. The undoped stacks' and crystalline oxides' values were calculated beforehand in the DFT code, with the same PAW files. A threshold shift is the vacuum step of a blank, which is the same stack with a layer of HfO₂, less this stack's.", "check_against_measurements": "This method missed its check: for six elements, differences between mean shifts were 0.32 V off, where 0.25 was allowed and predicting no change gives 0.44. That supports a large change's direction, and not its size. The other quantities are unchecked.", "limits": "There is no silicon channel, gate metal or fixed charge, and the layer was put at the interface by hand. The potentials have no explicit long-range electrostatics. PET-MAD's energies favour large dipoles more than r²SCAN's do, so it probably exaggerates differences between layers. The slab's free faces can set its gap. The melt's height is fixed by an assumed volume for each oxide, which the added thickness mostly repeats.", "note": "This is one small glass. Its step scatters from glass to glass by 0.6 to 1.2 V, depending on the layer, so only the mean of many is a prediction. A state's shares are as the DFT code divides it among the atoms, and another division would give other shares.", "zero_of_the_shifts": "The blank only adds HfO₂ to HfO₂, which should shift nothing, yet its vacuum step lies 0.26 ± 0.05 V from that of the stack with no layer, for an unknown cause. So the zero of these shifts is unsure by about that much, and those from the blank were mostly more negative than the measured ones.", "threshold_shift_of_all_cells_V": {"mean": -0.267, "standard_error": 0.081, "cells": 128, "mean_from_the_stack_with_no_layer": -0.003}, "r2SCAN": {"vacuum_step_hafnia_less_silica_eV": -3.396, "slab_gap_eV": 2.435, "highest_filled_state_shares": {"O": 0.95, "Si": 0.04, "Hf": 0.01, "Ta": 0.0, "Mg": 0.0}, "lowest_empty_state_shares": {"O": 0.4, "Si": 0.0, "Hf": 0.59, "Ta": 0.01, "Mg": 0.0}, "threshold_shift_V": 1.981, "largest_force_left_eV_per_angstrom": 0.081, "dopants": {"Mg": {"effective_coordination_number": 4.44, "oxygen_bond_angstrom": 2.051, "share_of_its_oxygens_on_Si": 0.36, "share_of_its_oxygens_on_Hf": 0.59}, "Ta": {"effective_coordination_number": 5.18, "oxygen_bond_angstrom": 1.953, "share_of_its_oxygens_on_Si": 0.27, "share_of_its_oxygens_on_Hf": 0.55}}, "Si_O_Si_bridges": 42, "oxygens_on_one_Si": 12, "O_O_bonds": 0}, "structure_from_the_learned_potentials": {"cell_angstrom": [10.5, 10.5, 28.0], "elements": "O O O O O Si Si O Si Si Si O Si Si O O O Si O Si Si O O Si Si Si O O O O O Si O O O O O O O O Si O O O Si O O O O O O O O Si O O O Si Si O Si Si Si O Si O Si O O O O O Hf O O O Hf O Hf O O O O O O O Hf O O O Hf Hf O O O O Hf O O O O O O Hf Hf O Hf O Hf O O Hf O O Hf Hf O O Hf O Hf O Hf O Hf O Hf O O Hf O Hf O O Hf O O O O O O O Hf Hf O Ta O Mg O O Mg O Mg O O Mg Mg Ta O O O O Mg", "tags": "1010110000001111001011010011000100110011101000010101110010110100101101102112222212121122122122212121111111122221112221122112111222121212212112111111111111111111111", "positions_angstrom": [[0.186, 7.279, 10.969], [6.463, 9.793, 5.06], [8.625, 9.208, 12.052], [7.145, 3.904, 5.44], [7.327, 3.784, 11.955], [9.12, 1.066, 8.715], [5.062, 9.721, 5.898], [4.737, 3.018, 5.984], [2.286, 0.317, 5.977], [1.471, 7.931, 7.246], [6.609, 5.971, 8.333], [3.157, 4.156, 7.714], [9.738, 6.026, 11.348], [10.326, 6.337, 14.146], [1.534, 7.994, 8.917], [5.515, 5.679, 12.13], [5.326, 6.929, 7.958], [5.747, 4.28, 6.175], [1.507, 4.551, 16.972], [3.699, 2.698, 7.173], [1.72, 7.84, 10.569], [2.313, 4.988, 10.153], [3.79, 0.089, 5.341], [6.922, 5.331, 11.465], [8.681, 3.822, 6.008], [6.807, 9.943, 8.327], [9.318, 10.439, 9.884], [7.493, 9.674, 14.35], [4.597, 8.189, 5.788], [6.177, 4.528, 7.726], [0.676, 4.201, 8.352], [3.854, 2.1, 9.891], [8.748, 3.639, 7.628], [8.982, 10.395, 5.12], [10.359, 5.467, 12.783], [6.776, 5.654, 9.878], [1.889, 9.407, 6.689], [8.011, 6.479, 7.612], [9.574, 2.38, 9.557], [7.523, 0.965, 8.38], [2.121, 3.97, 8.976], [4.516, 2.015, 8.392], [5.568, 1.943, 13.045], [9.978, 0.842, 7.337], [9.97, 1.032, 5.721], [5.452, 10.163, 7.437], [8.366, 7.775, 5.298], [2.273, 2.448, 9.557], [2.732, 6.909, 6.994], [2.08, 9.353, 11.175], [0.962, 0.732, 5.113], [2.774, 0.846, 12.847], [4.389, 3.354, 10.768], [3.375, 10.205, 11.75], [9.45, 2.54, 5.361], [2.49, 1.681, 6.851], [3.85, 6.202, 15.92], [7.912, 9.303, 5.639], [8.078, 10.221, 10.918], [6.898, 9.534, 9.919], [9.066, 6.73, 6.352], [8.925, 9.243, 13.647], [4.341, 6.862, 6.649], [4.889, 5.607, 5.744], [7.106, 2.358, 12.717], [9.337, 5.275, 5.67], [9.724, 3.858, 8.935], [7.621, 1.072, 11.779], [0.046, 7.358, 6.682], [2.83, 6.961, 11.373], [9.536, 4.936, 10.145], [7.828, 9.237, 7.272], [9.529, 9.41, 21.4], [6.703, 4.208, 16.767], [4.731, 0.954, 15.224], [0.142, 0.66, 21.121], [6.86, 7.66, 22.491], [5.709, 2.41, 22.931], [4.27, 2.408, 21.411], [2.901, 9.402, 22.873], [9.235, 9.507, 19.271], [0.457, 5.911, 22.936], [8.194, 6.298, 11.842], [5.71, 5.914, 22.931], [6.661, 2.387, 18.699], [1.336, 6.046, 19.001], [6.861, 4.161, 22.496], [2.9, 5.905, 22.884], [3.979, 9.342, 19.335], [0.142, 4.159, 21.124], [9.526, 2.411, 21.403], [2.575, 7.699, 18.85], [2.864, 0.659, 20.926], [5.389, 4.158, 21.115], [2.9, 2.401, 22.889], [2.287, 9.154, 14.674], [9.528, 5.911, 21.399], [4.363, 3.434, 15.49], [0.457, 2.408, 22.94], [6.069, 7.612, 17.387], [9.346, 3.906, 17.267], [1.341, 9.284, 19.122], [6.704, 5.715, 18.917], [5.298, 2.266, 16.843], [10.36, 5.813, 17.442], [4.3, 3.806, 18.022], [10.381, 9.412, 17.655], [5.391, 7.657, 21.105], [4.272, 5.906, 21.41], [2.867, 7.646, 20.925], [8.148, 2.414, 22.868], [7.688, 7.546, 18.79], [7.875, 2.441, 14.244], [3.95, 6.087, 19.046], [1.609, 7.656, 22.51], [1.607, 4.155, 22.516], [8.117, 4.16, 20.912], [9.157, 0.589, 17.152], [5.268, 5.617, 17.401], [8.117, 0.664, 20.911], [6.858, 0.661, 22.494], [9.209, 5.798, 19.165], [2.446, 0.552, 18.808], [8.148, 9.411, 22.861], [2.504, 4.334, 18.736], [9.226, 2.319, 19.29], [7.852, 0.699, 18.75], [2.864, 4.148, 20.932], [0.458, 9.408, 22.938], [4.274, 9.407, 21.402], [6.722, 9.43, 19.061], [1.609, 0.656, 22.512], [4.163, 0.94, 17.911], [0.145, 7.661, 21.116], [7.902, 4.002, 18.74], [5.709, 9.41, 22.924], [8.149, 5.914, 22.863], [1.148, 0.494, 17.286], [8.119, 7.658, 20.909], [3.513, 8.507, 17.108], [6.594, 0.496, 16.975], [5.387, 0.66, 21.109], [3.656, 5.081, 11.631], [5.262, 9.537, 17.68], [1.14, 7.673, 16.994], [3.69, 2.223, 14.036], [9.139, 7.666, 17.391], [5.708, 10.382, 13.689], [2.065, 2.11, 14.938], [9.914, 10.406, 14.272], [2.64, 4.564, 15.24], [1.765, 2.466, 18.954], [0.064, 2.235, 17.721], [4.54, 9.463, 12.533], [3.976, 0.633, 10.544], [1.35, 0.363, 14.214], [8.272, 0.698, 15.339], [2.53, 7.665, 15.62], [1.418, 6.352, 14.654], [9.671, 7.819, 14.021], [3.16, 4.03, 13.309], [9.569, 5.576, 15.376], [8.278, 4.05, 15.467]]}, "structure_after_r2SCAN": {"cell_angstrom": [10.5, 10.5, 28.0], "elements": "O O O O O Si Si O Si Si Si O Si Si O O O Si O Si Si O O Si Si Si O O O O O Si O O O O O O O O Si O O O Si O O O O O O O O Si O O O Si Si O Si Si Si O Si O Si O O O O O Hf O O O Hf O Hf O O O O O O O Hf O O O Hf Hf O O O O Hf O O O O O O Hf Hf O Hf O Hf O O Hf O O Hf Hf O O Hf O Hf O Hf O Hf O Hf O O Hf O Hf O O Hf O O O O O O O Hf Hf O Ta O Mg O O Mg O Mg O O Mg Mg Ta O O O O Mg", "tags": "1010110000001111001011010011000100110011101000010101110010110100101101102112222212121122122122212121111111122221112221122112111222121212212112111111111111111111111", "positions_angstrom": [[0.04, 7.298, 10.889], [6.463, 9.793, 5.06], [8.556, 9.179, 11.961], [7.145, 3.904, 5.44], [7.206, 3.777, 11.889], [9.131, 1.06, 8.71], [5.062, 9.721, 5.898], [4.737, 3.018, 5.984], [2.286, 0.317, 5.977], [1.471, 7.931, 7.246], [6.609, 5.971, 8.333], [3.157, 4.156, 7.714], [9.61, 6.024, 11.21], [10.136, 6.25, 13.915], [1.496, 7.965, 8.904], [5.443, 5.709, 12.168], [5.326, 6.929, 7.958], [5.747, 4.28, 6.175], [1.239, 4.472, 16.667], [3.699, 2.698, 7.173], [1.591, 7.835, 10.542], [2.355, 5.103, 10.029], [3.79, 0.089, 5.341], [6.82, 5.337, 11.45], [8.681, 3.822, 6.008], [6.807, 9.943, 8.327], [9.321, 10.413, 9.863], [7.312, 9.576, 14.203], [4.597, 8.189, 5.788], [6.177, 4.528, 7.726], [0.676, 4.201, 8.352], [3.83, 2.106, 9.875], [8.748, 3.639, 7.628], [8.982, 10.395, 5.12], [10.25, 5.364, 12.578], [6.667, 5.676, 9.885], [1.889, 9.407, 6.689], [8.011, 6.479, 7.612], [9.606, 2.368, 9.555], [7.523, 0.964, 8.42], [2.123, 3.996, 8.946], [4.516, 2.015, 8.392], [5.433, 1.867, 12.888], [9.978, 0.842, 7.337], [9.97, 1.032, 5.721], [5.452, 10.163, 7.437], [8.366, 7.775, 5.298], [2.255, 2.494, 9.573], [2.732, 6.909, 6.994], [1.92, 9.367, 11.077], [0.962, 0.732, 5.113], [2.584, 0.847, 12.692], [4.348, 3.351, 10.784], [3.22, 10.181, 11.645], [9.45, 2.54, 5.361], [2.49, 1.681, 6.851], [3.614, 6.157, 15.621], [7.912, 9.303, 5.639], [8.041, 10.203, 10.837], [6.862, 9.49, 9.895], [9.066, 6.73, 6.352], [8.771, 9.164, 13.55], [4.341, 6.862, 6.649], [4.889, 5.607, 5.744], [6.963, 2.315, 12.563], [9.337, 5.275, 5.67], [9.724, 3.833, 8.899], [7.55, 1.059, 11.66], [0.046, 7.358, 6.682], [2.643, 6.982, 11.467], [9.401, 4.959, 10.02], [7.828, 9.237, 7.272], [9.225, 9.347, 21.032], [6.474, 4.158, 16.481], [4.465, 0.91, 15.014], [-0.162, 0.597, 20.752], [6.557, 7.597, 22.122], [5.405, 2.347, 22.562], [3.966, 2.345, 21.042], [2.597, 9.339, 22.504], [8.949, 9.423, 18.895], [0.153, 5.848, 22.568], [8.1, 6.295, 11.81], [5.406, 5.85, 22.562], [6.403, 2.338, 18.391], [1.065, 5.99, 18.679], [6.558, 4.098, 22.128], [2.596, 5.842, 22.516], [3.693, 9.272, 18.974], [-0.161, 4.096, 20.755], [9.222, 2.348, 21.034], [2.304, 7.643, 18.471], [2.56, 0.596, 20.557], [5.086, 4.095, 20.746], [2.597, 2.338, 22.521], [1.972, 9.111, 14.335], [9.224, 5.848, 21.03], [4.214, 3.44, 15.22], [0.154, 2.345, 22.572], [5.814, 7.574, 17.029], [9.105, 3.857, 16.966], [1.054, 9.232, 18.749], [6.432, 5.687, 18.582], [5.077, 2.23, 16.566], [10.109, 5.767, 17.124], [4.043, 3.755, 17.731], [10.126, 9.355, 17.272], [5.087, 7.594, 20.736], [3.968, 5.843, 21.041], [2.563, 7.583, 20.556], [7.844, 2.351, 22.5], [7.414, 7.516, 18.414], [7.699, 2.368, 14.091], [3.671, 6.038, 18.697], [1.306, 7.593, 22.141], [1.304, 4.092, 22.148], [7.813, 4.097, 20.543], [8.948, 0.579, 16.884], [5.007, 5.559, 17.054], [7.813, 0.601, 20.542], [6.554, 0.598, 22.125], [8.931, 5.756, 18.824], [2.184, 0.483, 18.418], [7.844, 9.348, 22.492], [2.235, 4.27, 18.398], [8.96, 2.271, 18.954], [7.594, 0.648, 18.416], [2.561, 4.085, 20.564], [0.154, 9.345, 22.569], [3.97, 9.344, 21.034], [6.432, 9.388, 18.726], [1.306, 0.593, 22.143], [3.947, 0.911, 17.656], [-0.159, 7.598, 20.747], [7.63, 3.969, 18.392], [5.406, 9.347, 22.555], [7.845, 5.851, 22.494], [0.941, 0.41, 16.857], [7.815, 7.595, 20.54], [3.255, 8.506, 16.741], [6.38, 0.457, 16.65], [5.084, 0.597, 20.74], [3.59, 5.154, 11.561], [5.006, 9.504, 17.326], [0.917, 7.607, 16.664], [3.512, 2.24, 13.771], [8.89, 7.611, 17.03], [5.537, 10.336, 13.542], [1.889, 2.2, 14.718], [9.736, 10.313, 14.238], [2.377, 4.493, 14.985], [1.498, 2.386, 18.596], [-0.188, 2.182, 17.366], [4.334, 9.4, 12.461], [3.904, 0.616, 10.493], [1.151, 0.409, 14.115], [8.049, 0.657, 15.123], [2.299, 7.634, 15.259], [1.209, 6.243, 14.436], [9.527, 7.748, 13.882], [2.956, 4.048, 13.107], [9.331, 5.493, 15.1], [8.047, 3.996, 15.187]]}, "run_times": ["melt and quench of 2 cells with the learned potential PET-MAD, 64 runs (163 atoms): 2,509 to 5,820 s each on 4 vCPUs (AMD EPYC, Intel Xeon).", "r²SCAN relaxation, 128 runs (163 atoms): 96 to 949 s each on 16 vCPUs (AMD EPYC, Intel Xeon).", "HSE06 single point, 4 runs (163 atoms): 372 to 1,101 s each on 16 vCPUs (AMD EPYC, Intel Xeon)."]}